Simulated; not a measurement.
{"material": "amorphous Si₆₁Al₃₉ oxynitride with 54% N", "family": "silicate glasses and oxynitrides", "design": {"base": "Si", "second": "Al", "second_percent": 39, "third": null, "third_percent": 0, "fourth": null, "fourth_percent": 0, "nitrogen": 54}, "nominal_atomic_percent": {"Al": 16.11, "N": 31.7, "O": 27.0, "Si": 25.19}, "method": "One cell of this glass, which learned potentials quenched from the melt and DFT then relaxed. One cell's values scatter about the glass's. Springs kept the hot anions from pairing. So fast a quench leaves more disorder than a real glass has, and the composition may really crystallise or unmix. VASP then calculated the cells in r²SCAN+rVV10 at one k-point, without spin. A cell counts as relaxed if no force is over 0.15 eV/Å. A learned potential proposes how the ions follow a strain or a field, and directions in which it slides are pinned. That can leave one cell's modulus a fifth too high. The moduli are Voigt's averages, an upper bound. Neighbours are counted within 1.32 times the cation's usual distance to its three nearest anions, and their means are over the cations. The mean bond length averages each kind of bond's median. The formation energy is from the elements' crystals and molecules, whose runs had their own cutoff and k-meshes, with no correction. The electrons' responses are plain r²SCAN's. The spectrum is of independent electrons on a finer mesh, with the empty bands raised by HSE06's shift. Tauc's line is fitted where α is 30,000 to 200,000 per cm, and no gap is given where it ends well below the cells' lowest transitions. The index is at 633 nm, from ε∞ in a finite field, with that spectrum's dispersion.", "check_against_measurements": {"summary": "Against measurements on dense films and bulk glasses of oxides and oxynitrides, this method's mean error, and its root-mean-square error in a change, were: density 1% low and 5% (45 cases); Young's modulus 18% low and 21% (29 cases); index 1% high and 3% (34 cases); dielectric constant κ 3% low and 37% (76 cases); Tauc gap 13% low and 23% (31 cases, and 1 with no value). Over amorphous materials of all sorts, they were 1% high and 2% for 50 bond lengths, and 1% high and 13% for 53 coordination numbers. No formation energy or thermal conductivity was compared.", "properties": {"density": {"bar": "met", "least_change_taken_as_resolved": "12%"}, "Young's modulus": {"bar": "missed, with an error in a change of 21% (23% among films), against a bar of 11% and 64% for predicting no change", "least_change_taken_as_resolved": "26%"}, "refractive index": {"bar": "missed, with an error in a change of 4.1% among films, against a bar of 3.5% and 19% for predicting no change", "least_change_taken_as_resolved": "7%"}, "dielectric constant κ": {"bar": "missed, with an error in a change of 37% (45% among films), against a bar of 15% and 90% for predicting no change", "least_change_taken_as_resolved": "45%"}, "Tauc gap": {"bar": "missed, with an error in a change of 23%, against a bar of 9% and 39% for predicting no change", "least_change_taken_as_resolved": "26%"}, "mean bond length": {"bar": "missed, with an error in a change of 2.7% among films, against a bar of 2% and 22% for predicting no change", "least_change_taken_as_resolved": "4%"}, "mean coordination number": {"bar": "missed, with an error in a change of 13% (15% among films), against a bar of 10% and 69% for predicting no change", "least_change_taken_as_resolved": "17%"}}}, "atoms_in_the_cell": {"Al": 17, "N": 33, "O": 28, "Si": 26}, "density_g_per_cm3": 3.072, "youngs_modulus_gpa": 196.454, "mean_coordination": 4.186, "mean_bond_length_angstrom": 1.767, "formation_energy_ev_per_atom": -1.961, "static_dielectric_constant": 8.512, "refractive_index": 1.875, "tauc_gap_ev": 5.096, "bulk_modulus_gpa": 144.209, "shear_modulus_gpa": 77.165, "electronic_dielectric_constant": 3.438, "hse06_gap_between_levels_at_gamma_ev": 4.619, "failures": [], "structure_from_the_learned_potential": {"cubic_cell_side_angstrom": 10.431, "positions_angstrom": {"Al": [[7.478, 3.925, 5.064], [7.129, 4.524, 1.896], [0.783, 4.038, 8.754], [6.681, 9.077, 10.311], [10.13, 3.151, 2.544], [7.49, 8.341, 4.196], [1.916, 1.966, 6.694], [6.88, 0.93, 5.472], [8.593, 0.973, 10.15], [7.338, 6.674, 6.783], [0.533, 5.502, 0.711], [2.462, 4.973, 6.472], [8.17, 2.211, 7.438], [5.142, 8.407, 6.078], [5.325, 3.902, 10.289], [5.768, 1.023, 0.811], [3.062, 0.575, 2.179]], "N": [[7.576, 0.567, 1.188], [6.267, 7.503, 9.417], [6.846, 4.985, 6.332], [9.896, 1.319, 2.96], [1.297, 7.895, 3.496], [5.256, 6.778, 7.142], [9.547, 6.182, 1.855], [1.911, 4.942, 9.904], [10.264, 0.19, 10.068], [5.899, 8.316, 3.173], [9.997, 9.006, 7.662], [9.042, 7.29, 4.328], [5.048, 9.846, 0.18], [1.081, 3.88, 6.908], [3.678, 1.741, 7.55], [4.991, 10.155, 5.035], [0.986, 2.142, 5.07], [3.484, 7.632, 9.621], [8.47, 2.511, 9.202], [5.803, 5.915, 1.573], [6.559, 2.475, 4.437], [4.931, 0.886, 2.562], [2.5, 5.579, 4.728], [7.419, 10.266, 3.884], [8.422, 0.673, 6.48], [4.687, 9.246, 7.692], [0.56, 1.08, 7.572], [2.549, 10.289, 9.211], [10.124, 4.38, 4.043], [5.075, 4.122, 8.446], [2.277, 0.172, 3.759], [9.421, 9.096, 2.416], [7.159, 4.833, 10.356]], "O": [[6.069, 3.087, 1.807], [7.532, 7.787, 1.005], [4.174, 4.339, 6.028], [5.536, 2.085, 9.788], [7.714, 4.993, 3.544], [2.546, 10.337, 6.379], [1.01, 3.898, 1.549], [2.938, 6.02, 7.69], [3.811, 3.72, 0.66], [5.099, 5.903, 4.069], [6.925, 8.161, 5.84], [0.934, 7.293, 6.022], [2.668, 9.338, 1.344], [1.391, 2.507, 9.577], [4.095, 3.438, 3.568], [0.846, 6.914, 8.61], [7.974, 9.836, 9.313], [9.023, 6.561, 7.252], [3.555, 7.16, 2.427], [8.738, 3.509, 1.396], [6.373, 1.972, 7.173], [1.398, 7.072, 0.903], [3.35, 8.247, 5.145], [2.358, 1.793, 1.262], [8.912, 3.308, 6.12], [9.855, 4.731, 9.742], [10.401, 9.864, 4.952], [9.651, 7.972, 10.223]], "Si": [[9.913, 0.013, 6.728], [3.975, 4.809, 4.423], [8.555, 0.235, 2.561], [10.181, 8.486, 3.853], [1.108, 0.848, 9.193], [3.511, 0.036, 7.777], [4.844, 7.722, 8.516], [2.274, 3.3, 0.53], [2.178, 7.852, 2.024], [10.391, 7.383, 7.348], [2.33, 6.416, 9.137], [3.268, 9.962, 4.971], [2.067, 7.183, 4.852], [5.729, 9.993, 3.468], [5.416, 2.496, 3.22], [5.111, 2.445, 8.147], [6.654, 6.471, 0.232], [0.692, 0.835, 4.079], [3.487, 9.264, 10.253], [8.541, 3.866, 10.165], [0.026, 3.505, 5.5], [5.354, 5.062, 7.077], [5.113, 6.886, 2.746], [9.158, 7.761, 1.325], [9.239, 5.767, 3.506], [9.562, 9.281, 9.287]]}}, "structure_relaxed_by_dft": {"cubic_cell_side_angstrom": 10.43, "positions_angstrom": {"Al": [[7.472, 3.921, 5.059], [7.129, 4.526, 1.89], [0.767, 4.034, 8.752], [6.684, 9.074, 10.311], [10.124, 3.149, 2.537], [7.488, 8.331, 4.198], [1.922, 1.958, 6.687], [6.865, 0.928, 5.478], [8.59, 0.97, 10.149], [7.33, 6.666, 6.782], [0.523, 5.504, 0.707], [2.467, 4.971, 6.475], [8.169, 2.219, 7.428], [5.158, 8.418, 6.079], [5.329, 3.892, 10.297], [5.771, 1.021, 0.81], [3.064, 0.58, 2.171]], "N": [[7.574, 0.561, 1.188], [6.253, 7.499, 9.422], [6.849, 4.97, 6.342], [9.903, 1.321, 2.947], [1.305, 7.899, 3.497], [5.263, 6.779, 7.134], [9.538, 6.181, 1.853], [1.903, 4.935, 9.904], [10.262, 0.187, 10.072], [5.889, 8.307, 3.184], [10.004, 9.01, 7.659], [9.043, 7.293, 4.319], [5.048, 9.84, 0.193], [1.071, 3.89, 6.912], [3.672, 1.743, 7.549], [4.998, 10.162, 5.036], [0.99, 2.147, 5.068], [3.48, 7.631, 9.62], [8.485, 2.509, 9.194], [5.812, 5.922, 1.582], [6.554, 2.466, 4.438], [4.938, 0.882, 2.56], [2.493, 5.574, 4.728], [7.426, 10.252, 3.877], [8.418, 0.677, 6.473], [4.678, 9.243, 7.687], [0.566, 1.081, 7.576], [2.552, 10.291, 9.216], [10.128, 4.384, 4.038], [5.073, 4.123, 8.454], [2.29, 0.181, 3.759], [9.448, 9.101, 2.403], [7.15, 4.828, 10.352]], "O": [[6.062, 3.089, 1.803], [7.535, 7.796, 1.0], [4.175, 4.334, 6.03], [5.529, 2.08, 9.79], [7.712, 4.984, 3.542], [2.545, 10.346, 6.379], [1.0, 3.899, 1.545], [2.947, 6.008, 7.699], [3.813, 3.754, 0.67], [5.096, 5.884, 4.072], [6.931, 8.151, 5.84], [0.936, 7.296, 6.02], [2.663, 9.336, 1.347], [1.384, 2.512, 9.583], [4.082, 3.423, 3.573], [0.849, 6.914, 8.608], [7.973, 9.83, 9.311], [9.016, 6.571, 7.246], [3.549, 7.149, 2.427], [8.732, 3.508, 1.39], [6.367, 1.967, 7.18], [1.394, 7.064, 0.901], [3.36, 8.245, 5.148], [2.37, 1.805, 1.258], [8.914, 3.309, 6.113], [9.846, 4.744, 9.742], [10.397, 9.872, 4.939], [9.647, 7.968, 10.217]], "Si": [[9.908, 0.026, 6.736], [3.964, 4.8, 4.423], [8.56, 0.23, 2.557], [10.185, 8.488, 3.849], [1.107, 0.852, 9.201], [3.511, 0.037, 7.781], [4.838, 7.717, 8.508], [2.274, 3.322, 0.524], [2.175, 7.849, 2.023], [10.392, 7.386, 7.346], [2.331, 6.41, 9.141], [3.274, 9.967, 4.974], [2.071, 7.182, 4.851], [5.735, 9.988, 3.465], [5.412, 2.493, 3.22], [5.103, 2.448, 8.15], [6.653, 6.474, 0.236], [0.702, 0.842, 4.068], [3.489, 9.264, 10.256], [8.535, 3.867, 10.155], [0.031, 3.512, 5.496], [5.352, 5.058, 7.081], [5.107, 6.877, 2.755], [9.162, 7.763, 1.325], [9.234, 5.768, 3.506], [9.566, 9.277, 9.285]]}}, "run_times": ["melt and quench on the learned potential PET-MAD-S 1.6 (with VASP's single points, to correct its pressure), 6 runs (99 to 104 atoms): 3,197 to 7,236 s each on 4 vCPUs (AMD EPYC, Intel Xeon).", "r²SCAN+rVV10 relaxation in VASP, 6 runs (99 to 104 atoms): 175 to 332 s each on 16 vCPUs (AMD EPYC, Intel Xeon).", "r²SCAN response to a field in VASP, 4 runs (99 to 104 atoms): 407 to 965 s each on 16 vCPUs (AMD EPYC, Intel Xeon).", "r²SCAN+rVV10 force constants in VASP, 4 runs (99 to 104 atoms): 451 to 837 s each on 16 vCPUs (AMD EPYC).", "r²SCAN+rVV10 elastic constants in VASP, 6 runs (99 to 104 atoms): 458 to 813 s each on 16 vCPUs (AMD EPYC, Intel Xeon).", "HSE06 levels in VASP, 4 runs (99 to 104 atoms): 74 to 131 s each on 16 vCPUs (AMD EPYC, Intel Xeon).", "r²SCAN optical spectrum in VASP, 4 runs (99 to 104 atoms): 268 to 602 s each on 16 vCPUs (AMD EPYC, Intel Xeon)."]}